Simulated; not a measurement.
{"formula": "Nd3SbO7", "space_group": "Cmcm", "property": "lattice thermal conductivity", "of": {"temperature_K": 300}, "method": {"name": "the phonons' Boltzmann equation with three-phonon, four-phonon and isotope scattering, and wave-like tunnelling between branches, on forces from r²SCAN", "program": "Our DFT code, phono3py 4.13 and FourPhonon 1.3, with our own scripts for the force constants", "known_error": "In our tests near 300 K, some in PBEsol, crystals that were too anharmonic for this method or had imaginary modes came out at 0.3 to 4 times the measured value."}, "notes": ["The crystal is taken as perfectly ordered, and any mixing of its elements on one kind of site, as in a solid solution, would usually lower the conductivity, and greatly if their masses differ widely.", "An element's sites are numbered in the order in which the structure lists them.", "Wavevectors q are in the reciprocal axes of the conventional cell. After ≡ comes the shortest equivalent one.", "Our tests of these vibrations against measurement had no crystal with a partly filled 4f shell in the core.", "The values leave out spin–orbit coupling.", "The remaining notes are on the crystal's structure and ground state.", "Nd is calculated as trivalent, with its 4f electrons held in the core, so their moment and levels are left out. Its PAW file is pslibrary's, regenerated with an added f projector that was set by agreement with VASP.", "The gap in r²SCAN is usually too narrow, but the 4f levels that are left out, above all Pr's and Tb's, can really lie inside a wide gap, and make the real one narrower still.", "The ground state's values with spin–orbit coupling are our DFT code's without it, plus the changes that VASP finds in r²SCAN, since our DFT code can't add it with our PAW files that hold 4f electrons in the core."], "caution": "Some of these results are doubtful; see the notes after them.", "values": {"conductivity_W_per_m_K": null}, "structure": {"cell": {"a": 7.664, "b": 10.884, "c": 7.712}, "sites": [["Nd", "4a", 0, 0, 0], ["Nd", "8g", 0.2338, 0.2669, 0.25], ["Sb", "4b", 0, 0.5, 0], ["O", "4c", 0, 0.1344, 0.25], ["O", "4c", 0, 0.4391, 0.25], ["O", "4c", 0, 0.8703, 0.25], ["O", "16h", 0.19, 0.3782, 0.5282]], "relaxed_in": "r²SCAN", "starting_structure": "a calculated one from the Materials Project"}, "ground_state": {"method": "r²SCAN", "program": "our DFT code", "energy_above_hull_meV_per_atom": 0, "magnetic_order_without_4f_moments": "none"}, "notes_on_the_results": {"notes": ["The conductivity isn't settled, since at 300 K the calculated widths of its phonons are on average 9.5% of their frequencies, and we trust this perturbation theory only up to 8%. Without four-phonon scattering, whose calculated rates are unsure once they are so high, the mean width would be 5.9%. The fitted force constants give no imaginary phonon.", "The solution itself came to 1.68 W/(m K), as a mean over directions. That and the figures below may be far off, and count as no values. In our tests, crystals that were too anharmonic mostly came out at 0.4 to 0.9 times their measured conductivities, but CuI at 4 times. The force constants were fitted to the forces in 64 randomly displaced supercells, with Born charges found by perturbation theory in our DFT code with r²SCAN.", "By direction, the solution came to 1.01 W/(m K) along a, 1.45 along b and 2.59 along c. These values by direction aren't settled, since the mesh of phonons is too coarse for them.", "The heat capacity is 2.27 MJ/(m³ K). In displacements as large as classical thermal motion's, the cubic forces are 14% of the harmonic ones. The strongest bonds set that figure, which says little of a loosely held atom. Over all the modes, most of which carry little heat, the phonons' widths are on average 9.5% of their frequencies, and would be 5.9% without four-phonon scattering. Four-phonon collisions make 16% of the scattering of those that carry the heat.", "Half of the heat is carried by phonons below 87 cm⁻¹, and nine tenths below 402, in a spectrum that reaches 732. Half is carried by free paths of over 3.8 nm, in modes that hold 1.3% of the heat capacity. Half is carried by phonons that are faster than 2.8 km/s, and half by those that live longer than 1.6 ps. These medians follow whichever modes still carry the heat, so more scattering can raise them.", "By frequency, in steps of 100 cm⁻¹ from zero, the shares of the heat are 53, 20, 10, 7, 3 and 3%, with 3% above 600. By branch, counted from the lowest at each wavevector, the first 6 carry 3, 1, 13, 4, 29 and 2%, and the other 60 together 48%.", "These are the 8 modes with the largest shares of the heat on this mesh of 250 wavevectors, each with its number of equivalent wavevectors, its frequency, speed and lifetime, and their joint share: branch 5 at q = (0, 0, 1/5), ×2, 54 cm⁻¹, 6.1 km/s, 26 ps, 17.5%; branch 5 at q = (0, 1/5, 1/5), ×4, 68 cm⁻¹, 6.1 km/s, 9.5 ps, 10.1%; branch 3 at q = (0, 2/5, 1/5), ×4, 48 cm⁻¹, 3.0 km/s, 18 ps, 3.6%; branch 3 at q = (0, 2/5, 0), ×2, 46 cm⁻¹, 3.5 km/s, 13 ps, 1.7%; branch 3 at q = (0, 1/5, 2/5), ×4, 62 cm⁻¹, 3.2 km/s, 5.0 ps, 1.1%; branch 1 at q = (1/5, 0, 0), ×2, 29 cm⁻¹, 3.3 km/s, 5.4 ps, 1.1%; branch 6 at q = (0, 2/5, 1/5), ×4, 93 cm⁻¹, 4.7 km/s, 2.0 ps, 0.9%; branch 3 at q = (1/5, 2/5, 0), ×4, 52 cm⁻¹, 3.0 km/s, 4.4 ps, 0.9%. The modes nearest Γ also stand for the longer waves that the mesh misses, so their shares, and those of the lowest frequencies, depend on the mesh. The four-phonon rates are sampled at random, so the lifetime and share of a mode that is scattered mostly that way can be far off.", "It would be 76% higher without four-phonon scattering, the same with one isotope of each element, and the same by relaxation times. The rise without four-phonon scattering is more than those collisions' share suggests, partly since it rests on modes with little other scattering, which are sampled coarsely. Tunnelling between modes gives 30% of it, or 0.51 W/(m K), which is left out of the shares of the heat above. Our own correction for the longest sound waves, which phono3py's mesh samples poorly, gives 10% of the conductivity. In grains of 100 nm, whose walls scatter every phonon, it is 1.43 W/(m K), or 85% as much. That includes 0.51 W/(m K) of tunnelling, which was calculated again with the walls' scattering added to the modes' widths. Of the heat in those grains, tunnelling aside, half is carried below 131 cm⁻¹ and nine tenths below 431, and the lowest three branches carry 17%. Tunnelling isn't calculated again for the mean values without four-phonon scattering and with one isotope of each element, but is held at 0.51 W/(m K).", "By the fitted force constants, the lowest optical mode at Γ is 27 cm⁻¹, moving the atoms mostly along a, with 84% of its kinetic energy on Nd (63% on Nd1 and 21% on Nd2); and the lowest mode of the waves that double the cell, at the zone-boundary point q = (1, 0, 0) ≡ (0, 1, 0), is 23 cm⁻¹, moving the atoms mostly along a, with 94% of its kinetic energy on Nd (90% on Nd1). Under 40 cm⁻¹ the fit can be off by tens of cm⁻¹, and can hide a weak instability. A mode can be low because its atoms are heavy, so these shares needn't show which atom is held most loosely.", "At 300 K its phonons are strongly damped. Heat then also shifts their frequencies, which is left out, and can change the value by a third or more. The 4f levels of Nd, which scatter phonons and hold heat in a real crystal, are left out.", "A separate calculation of its harmonic spectrum, by frozen waves, found no imaginary mode at its own wavevectors."]}, "run_times": {"this_property": ["Drawing of randomly displaced supercells: 2 s on 4 vCPUs (AMD EPYC).", "Our DFT code, r²SCAN single point, 56 runs: from 11 s (110 atoms, 2 k-points) to 36 s (110 atoms, 2×2×2 k-mesh) on 16 vCPUs (AMD EPYC), summing to 18 min.", "Our DFT code, r²SCAN single point, 12 runs: from 21 s to 32 s (both of those: 88 atoms, 2 k-points) on 4 vCPUs (AMD EPYC), summing to 5.5 min.", "Our DFT code, r²SCAN DFPT permittivity and Born charges with their ground state (22 atoms, 36 k-points, 144-point k-mesh for the field's response in a reduced basis): 2.9 min on 16 vCPUs (AMD EPYC).", "phono3py and FourPhonon, phonon Boltzmann transport with three-phonon scattering and randomly sampled four-phonon processes, after a fit of force constants to given forces (22 atoms, 250 three-phonon q-points): 5.3 min on 16 vCPUs (AMD EPYC).", "Together these used 7.2 vCPU-hours."]}}